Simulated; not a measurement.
{"formula": "SrMnAsF", "space_group": "P4/nmm", "property": "magnetocrystalline anisotropy and orbital moments", "method": {"name": "r²SCAN with spin–orbit coupling, in the projected form, by second variation", "program": "dft", "known_error": "On insulators with first-row d³ or high-spin d⁵ ions in our tests, it missed the measured anisotropy by up to 0.35 meV per magnetic atom. On eight of those in the DFT code, second variation missed by up to 0.13 meV, which was half of that crystal's measured value, and gave the wrong sign for one with a tiny anisotropy. r²SCAN has no unique form for spins that can tilt. On 60 random magnets with small cells, in the DFT code but with older PAW data and coarser k-meshes, the spin–orbit part in its multicollinear form, which we trust less, differed from the projected form's by a median of 21%, and had the other sign for 6. In the projected form, second variation came within 10% of self-consistent runs for 56 of the 58 of those that had both."}, "notes": ["In the calculated order, spins are opposed in all of the Mn–Mn pairs at 2.92 Å and in none at 4.13 Å. The real crystal's pattern can be another.", "The anisotropy is for 0 K, and includes the dipolar energy. We haven't tested the orbital moments against measurements.", "The remaining notes are on the crystal's structure and ground state.", "r²SCAN can choose the wrong magnetic order, or give one to a crystal that really has none."], "caution": "Some of these results are doubtful; see the notes after them.", "structure": {"origin_choice": 2, "cell": {"a": 4.129, "c": 9.104}, "sites": [["Sr", "2c", 0.25, 0.25, 0.3485], ["Mn", "2a", 0.75, 0.25, 0], ["As", "2c", 0.25, 0.25, 0.835], ["F", "2b", 0.75, 0.25, 0.5]], "relaxed_in": "r²SCAN", "starting_structure": "a calculated one from the Open Quantum Materials Database"}, "values": {"anisotropy_constant_MJ_per_m3": 0.37, "anisotropy_energy_meV_per_magnetic_atom": 0.18, "easy_axis": "c", "direction_is_clear_of_the_known_error": false, "orbital_moments_μB": {"spins along c": {"Mn": 0.017}, "spins along a": {"Mn": 0.014}}}, "ground_state": {"method": "r²SCAN", "program": "dft", "energy_above_hull_meV_per_atom": 0, "magnetic_order": "antiferromagnetic"}, "notes_on_the_results": {"notes": ["Spin–orbit coupling is added to the collinear state by second variation. In r²SCAN the spin moments within atomic spheres are Mn ±3.94 μB. Without spin–orbit coupling, and on a rough k-mesh, the gap is about 1.1 eV.", "The easy axis comes out as c. Spins at right angles to it, along a, cost 0.180 meV per magnetic atom more, so K = 0.372 MJ/m³, to within about 0.001 from the k-points and their smearing. In our tests on insulators semilocal functionals have missed by as much as this K, so which direction is easiest is in some doubt.", "In meV per magnetic atom, the energy along a less that along c is made of +0.109 from spin–orbit coupling in second variation and +0.071 from the dipolar fields between the atoms (without a sample's shape). Half the change in each element's spin–orbit energy is Sr +0.002, Mn +0.058, As +0.048, F +0.000. That splits what two elements cause together equally between them, and would add up to the first part if second order were exact.", "Orbital moments are means over a site's atoms, projected on orthogonalised (Löwdin) atomic orbitals, in second variation, and positive where parallel to the atom's spin.", "The dipolar part is summed over the spin density of the run without spin–orbit coupling. It leaves out each atom's field on itself, taking an atom to be all the points that lie nearest to it. With touching spheres as the atoms, it would be +0.073 meV per magnetic atom, in place of +0.071.", "In its projected form, r²SCAN sees the spin density only along the direction that is being tested, so a tilt of the spins away from that direction has no exchange field.", "The finest k-mesh has 512 points, with a smearing of 0.05 eV. The directions are compared by their free energies at that smearing. The PAW data and the cutoff, of 627 eV, are the defaults of the DFT code.", "The remaining notes are on the crystal's structure and ground state.", "Without a U, the gap in r²SCAN of a compound with moments on an open d shell can be several times too narrow."]}, "run_times": {"this_property": ["r²SCAN single point (8 atoms, 64 k-points, spin-polarised): 17 s on 4 vCPUs (Intel Xeon).", "NumPy and SciPy, dipolar sum over the spin density: 6 s on 4 vCPUs (Intel Xeon).", "r²SCAN single point with force-theorem magnetic anisotropy, continued from the converged state, 2 runs (8 atoms, 64 k-points, spin-polarised): 39 s and 1.7 min (512-point k-mesh for the non-self-consistent bands) on 4 vCPUs (Intel Xeon).", "Together these used 11 vCPU-minutes."]}}